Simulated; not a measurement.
{"formula": "Cd4Te3S", "space_group": "Pmm2", "property": "dielectric response", "method": {"name": "r²SCAN perturbation theory for the field, and r²SCAN+rVV10 finite displacements for the vibrations, at 0 K", "program": "dft", "known_error": "In our tests against measurements, in r²SCAN, electronic permittivities of main-group and closed-shell compounds were typically 4% too high (65 crystals), and static ones under 20 were 4% off (85, mostly measured at room temperature)."}, "notes": ["In our tests on crystals that have gaps under 1.5 eV and no Pb or Bi, the electronic permittivity was up to 40% off.", "The indices and the reflectance, at normal incidence, hold well below the gap and above the vibrations, and the polarisability is by Clausius and Mossotti's relation. A single permittivity is a mean over directions, and the single index and the reflectance follow from the mean electronic permittivity. The principal indices are listed lowest first, and the birefringence is their spread.", "Tensors have x along a and y in the plane of a and b, and a Born tensor is that of the atom at its site's listed position, with a row for each direction of the field. An element's sites are numbered in the structure's order.", "The listed frequencies are harmonic, at Γ and transverse, with each degenerate set given once. Stability away from Γ wasn't calculated.", "The static permittivity is for a cell that keeps its shape, so it leaves out any part from a piezoelectric strain.", "The values leave out spin–orbit coupling.", "The remaining notes are on the crystal's structure and ground state.", "Without spin–orbit coupling, a narrow gap in r²SCAN+rVV10 of a compound of Sb, Te, Hg or Tl can be too wide as well as too narrow.", "With spin–orbit coupling a gap in r²SCAN+rVV10 is usually too narrow, so it needn't be nearer the real one than the gap without."], "caution": "Some of these results are doubtful; see the notes after them.", "structure": {"cell": {"a": 4.493, "b": 9.017, "c": 6.305}, "sites": [["Cd", "1a", 0, 0, 0], ["Cd", "1b", 0, 0.5, 0.0561], ["Cd", "2h", 0.5, 0.2697, 0.4989], ["Te", "1c", 0.5, 0, 0.2673], ["Te", "2g", 0, 0.2628, 0.7653], ["S", "1d", 0.5, 0.5, 0.2623]], "relaxed_in": "r²SCAN+rVV10", "starting_structure": "a calculated one, made by putting other elements into a structure from the Materials Project or the Crystallography Open Database and relaxing it with the learned potential PET-OMat"}, "values": {"static_permittivity": 10.5, "electronic_permittivity": 7.15, "ionic_permittivity": 3.31, "refractive_index": 2.67, "principal_refractive_indices": [2.662, 2.676, 2.682], "birefringence": 0.02, "reflectance_below_the_gap": 0.207, "electronic_polarisability_Å3_per_formula_unit": 41.0, "static_permittivity_tensor": [[10.4, 0, 0], [0, 10.6, 0], [0, 0, 10.3]], "electronic_permittivity_tensor": [[7.16, 0, 0], [0, 7.19, 0], [0, 0, 7.09]], "born_charges_e": [{"site": "Cd1", "mean": 2.12, "tensor": [[2.15, 0, 0], [0, 2.1, 0], [0, 0, 2.12]]}, {"site": "Cd2", "mean": 2.34, "tensor": [[2.34, 0, 0], [0, 2.39, 0], [0, 0, 2.3]]}, {"site": "Cd3", "mean": 2.23, "tensor": [[2.2, 0, 0], [0, 2.28, -0.04], [0, 0.07, 2.21]]}, {"site": "Te1", "mean": -2.09, "tensor": [[-2.15, 0, 0], [0, -2.17, 0], [0, 0, -1.94]]}, {"site": "Te2", "mean": -2.07, "tensor": [[-2.01, 0, 0], [0, -2.04, -0.12], [0, 0.01, -2.17]]}, {"site": "S", "mean": -2.69, "tensor": [[-2.71, 0, 0], [0, -2.8, 0], [0, 0, -2.57]]}], "infrared_active_frequencies_cm-1": [31, 35, 42, 49, 55, 100, 102, 129, 139, 142, 143, 143, 145, 149, 156, 158, 231, 245, 259], "permittivity_that_each_adds": [0.0, 0.0, 0.0, 0.01, 0.03, 0.01, 0.04, 0.02, 0.04, 0.77, 0.69, 0.72, 0.01, 0.11, 0.09, 0.01, 0.3, 0.24, 0.24], "other_optical_frequencies_cm-1": [32, 147], "highest_polar_longitudinal_frequency_cm-1": 274}, "ground_state": {"method": "r²SCAN+rVV10", "program": "dft", "energy_above_hull_meV_per_atom": 21, "magnetic_order": "none"}, "notes_on_the_results": {"notes": ["The least direct gap is only 0.93 eV in r²SCAN, whose gaps are usually too narrow, so the electronic permittivity and the figures that follow from it may be too large. In our tests r²SCAN's ε∞ was 7% above measurement in GaAs, but 29% in Cu₂O, whose band edge has d states.", "Of the 3.31 that the ions add to the mean permittivity, 0.77 comes from the vibration at 142 cm⁻¹ (kinetic energy 57% Te and 43% Cd), 0.72 from that at 143 cm⁻¹ (53% Te and 46% Cd) and 0.69 from that at 143 cm⁻¹ (51% Cd and 49% Te). The polar vibrations' mean frequency, weighted by what each adds and taken over inverse squares, is 156 cm⁻¹. That leaves out those under 129 cm⁻¹, which together add only 0.08.", "The lowest optical vibration's kinetic energy is 58% Cd and 42% Te, and the highest one's 88% S and 11% Cd.", "The remaining notes are on the crystal's structure and ground state.", "Another structure of this formula, one from Alexandria in space group Pmn2_1, lies 7 meV per atom below the crystal."]}, "run_times": {"this_property": ["r²SCAN+rVV10 finite-difference Γ-point phonons with their ground state (8 atoms, 96 k-points): 55 s on 16 vCPUs (AMD EPYC).", "r²SCAN DFPT permittivity and Born charges with their ground state (8 atoms, 96 k-points, 350-point k-mesh for the density and further k-points of its own for the field's response): 3.5 min on 4 vCPUs (AMD EPYC 9R45).", "Together these used 29 vCPU-minutes."]}}